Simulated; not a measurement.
{"fragment": "N2H4", "formula": "H4N2", "covered_by": "acac*, 3 in the cell, or 1.9 a nm²", "abbreviations": {"acac": "acetylacetonate, C5H7O2"}, "face": "Rh(111)", "about": "Part of a network of reactions for the thermal atomic layer deposition of Rh on itself. The slab was cut from the crystal at rev-vdW-DF2's lattice (a = 3.811 Å), and is 6.6 Å thick, with its lowest 50% of atoms held. In rev-vdW-DF2's tests of this slab with Cl, CO and an adatom, a finer k-mesh than the energies' moved an energy of adsorption by up to 0.01 eV (0.6%), a wider cell (where the site was the same) by 0.04 eV (2.1%), and more held layers by 0.06 eV (3.0%), where the percentages are of those energies' mean size. The clean slab has no moment in rev-vdW-DF2, but r²SCAN+rVV10 has a magnetic state that is 3 meV an atom lower, which isn't used.", "method": "Plane-wave PAW DFT in our DFT code. rev-vdW-DF2 made the structures and vibrations, from starts that learned potentials proposed, and r²SCAN+rVV10, optB88-vdW and RPBE are single points on those structures. optB88-vdW is close kin to rev-vdW-DF2, so their agreement shows little. RPBE has no dispersion, so it binds large fragments too weakly, to the slab and to each other. A star marks what is adsorbed. Energies are electronic, with no zero-point energy unless they say so. PET-MAD ran with D3 dispersion. The slab is Rh100, with its lowest 50 atoms held, in a cell of 1.57 nm² by 25 Å, with a dipole correction. Its k-mesh is 2×2 shifted for structures and 3×3 for energies, which are extrapolated from a Gaussian smearing of 0.2 eV. Each energy had a search for lower electronic states. rev-vdW-DF2's also tested for a magnet, and the other methods have spin only where it found one. In a bond or a structure the slab's atoms are marked (s) and the layer's (l), and z is from the slab's highest atom under the layer alone. Atoms count as bonded within 1.22 times the sum of their covalent radii plus 0.1 Å, and hollows of different stacking aren't told apart. Wavenumbers are with the slab held still, so by the reduced mass the stretch of a bond to one of its atoms is too low, by up to about half where that atom is much the lighter. The layer is held still too, so the stretch of a heavy atom's bond to one of its light atoms can be several times too low. The layer's copies are spectators, and whatever the equation names is added to them. Every structure has that same count, which stay whole on the slab but are arranged anew, and its energy is taken against the layer alone, as its own search arranged it, which needn't be the lowest way. What is added can squeeze the spectators into the rest of a small cell, which can cost more than on a wide face at this coverage. Only a metal atom that is added, bare or in a complex, may bond to spectators, and not if one of its ligands is their like. Any other bond to one counts as another species, and so as another step. Whether such a layer would form, or last at a process's temperature, isn't tested here.", "the_layer_alone_in_rev-vdW-DF2": {"copies_by_their_bonds": {"C to 1 Rh (×3); O to 1 Rh; O to 2 Rh": 3}}, "known_errors": ["Against 9 binding energies of H, O and small molecules on Ru, Rh and Ir, derived from measurements, the mean absolute error was 0.33 eV (29% of the mean size) in rev-vdW-DF2, 0.49 (43%) in r²SCAN+rVV10, 0.33 (29%) in optB88-vdW and 0.29 (25%) in RPBE. In rev-vdW-DF2, all of them were too strong. RPBE's error is mostly that of NH₃ and two alkanes, which it binds too weakly or not at all. In rev-vdW-DF2, 7 differences between them of over 0.2 eV (0.61 on average) were 25% off, and 100% had the right sign. So rev-vdW-DF2 missed our pass mark (0.2 eV and 25%, with differences under 50% off and 85% right in sign). Trends between faces are barely tested. No measured case had a halogen, a precursor or a large ligand, or was on Mo or a compound.", "That check is of clean faces. Among spectators only two values were checked, water's binding among O on Ru and CO's barrier to burning among O on Rh (with 0.44 of a layer, against the measured 0.5), and the mean absolute error was 0.18 eV (20% of the mean size) in rev-vdW-DF2, 0.33 (37%) in r²SCAN+rVV10, 0.18 (21%) in optB88-vdW and 0.27 (30%) in RPBE. These are too few for a pass.", "A lower arrangement may exist. A fragment that is no step's reactant has seldom had such a start.", "Of 161 random states and tops on covered faces, a search twice as long from another seed found one lower by over 0.1 eV for 29 (18%), by 1.12 eV at most, and only a higher one for 25. It found one for 1 of the 2 that had none.", "In 14 random cases with no spin in the narrower cells, VASP's r²SCAN+rVV10 gave the saddles' heights over their two ends within 0.008 eV of this program's on average (1.0% of their mean size), and 0.04 eV at worst."], "search": "The learned potential PET-MAD relaxed 73 starts, and then 32 changes to the lowest. Another learned potential relaxed the lowest again. DFT relaxed 4 of the proposed structures.", "reaction": "N2H4(g) → N2H4*", "its_energy_eV": {"covered": {"rev-vdW-DF2": -2.08, "r²SCAN+rVV10": -2.32, "optB88-vdW": -2.06, "RPBE": -0.78, "range": "1.54 eV, 85% of their mean size (0.26 eV without RPBE)", "signs": "agree"}, "clean": {"rev-vdW-DF2": -1.56, "r²SCAN+rVV10": -1.76, "optB88-vdW": -1.52, "RPBE": -0.6}}, "rise_from_the_clean_face_eV": {"rev-vdW-DF2": -0.51, "r²SCAN+rVV10": -0.56, "optB88-vdW": -0.54, "RPBE": -0.18, "range": "0.38 eV, 85% of their mean size (0.05 eV without RPBE)", "signs": "agree"}, "in_rev-vdW-DF2": {"bonded": "N to 1 Rh (×2)", "bonded_on_the_clean_face": "N to 1 Rh (×2)", "bonds_to_the_slab_Å": {"N1–Rh(s)": [2.11], "N4–Rh(s)": [2.11]}, "own_bonds_Å": {"N1–H2": 1.03, "N1–H3": 1.04, "N1–N4": 1.46, "N4–H5": 1.03, "N4–H6": 1.04}, "bader_charge_e": 0.4, "bader_charges_e": {"N1": -0.68, "H2": 0.43, "H3": 0.45, "N4": -0.68, "H5": 0.4, "H6": 0.47}, "work_function_eV": {"the_layer_alone": 4.37, "with_it": 3.95}, "wavenumbers_cm-1": "198 207 260 367 470 669 693 879 1108 1123 1175 1375 1454 1547 3038 3165 3312 3367", "to_the_nearest_spectators_Å": ["H6–O(l) 1.83", "H3–O(l) 1.87", "H5–H(l) 3.51"], "structure_Å": "N1 0.00 0.00 1.89; H2 -0.41 -0.80 2.39; H3 -0.20 0.94 2.28; N4 1.45 -0.14 1.88; H5 1.87 0.59 2.47; H6 1.73 -1.11 2.18; Rh(s) -0.62 0.01 -0.13; Rh(s) 2.05 0.01 -0.14; O(l) 2.74 -2.60 1.88; O(l) 0.52 2.63 1.92; H(l) 5.29 1.36 2.42"}, "notes": ["Some of the clean face's values are from a cell of another width."], "run_times": ["a search for a fragment's layers with the learned potential PET-MAD (226 atoms): 5,466 s on 16 vCPUs (AMD EPYC).", "anneals by molecular dynamics, and relaxations with a learned potential, and not DFT (142 atoms): 129 s on one shared H100.", "relaxations with a learned potential, and not DFT, 2 runs (142 to 148 atoms): 2 s each on one shared H100.", "rev-vdW-DF2 relaxation of a slab in our DFT code, 8 runs (142 to 148 atoms): 173 to 2,134 s each on 16 vCPUs (AMD EPYC, Intel Xeon).", "a run of our DFT code that needed more memory (142 atoms): 953 s on 16 vCPUs (AMD EPYC).", "rev-vdW-DF2 single point on a slab in our DFT code, with a search for lower electronic states (142 atoms): 484 s on 32 vCPUs (AMD EPYC).", "a search for a fragment's poses with the learned potential PET-MAD (106 atoms): 312 s on 16 vCPUs (AMD EPYC).", "a search for a fragment's poses among spectators with the learned potential PET-MAD (148 atoms): 584 s on 16 vCPUs (AMD EPYC).", "rev-vdW-DF2 single point on a slab in our DFT code, with a search for lower electronic states, 3 runs (142 to 148 atoms): 87 to 1,054 s each on 16 vCPUs (AMD EPYC).", "r²SCAN+rVV10 single point on a slab in our DFT code, with a search for lower electronic states, 2 runs (142 to 148 atoms): 516 to 895 s each on 16 vCPUs (AMD EPYC, Intel Xeon).", "optB88-vdW single point on a slab in our DFT code, with a search for lower electronic states, 2 runs (142 to 148 atoms): 153 to 285 s each on 16 vCPUs (AMD EPYC, Intel Xeon).", "RPBE single point on a slab in our DFT code, with a search for lower electronic states, 2 runs (142 to 148 atoms): 110 to 143 s each on 16 vCPUs (AMD EPYC).", "rev-vdW-DF2 force constants of an adsorbate by finite differences in our DFT code (148 atoms): 1,547 s on 16 vCPUs (AMD EPYC)."]}